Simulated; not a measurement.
{"material": "amorphous Ge₂₀As₈Te₇₂", "family": "selector and phase-change alloys", "design": {"base": "Te", "second": "Ge", "second_percent": 20, "third": "As", "third_percent": 8, "fourth": null, "fourth_percent": 0}, "nominal_atomic_percent": {"As": 8.0, "Ge": 20.0, "Te": 72.0}, "method": "One cell of this glass, which learned potentials quenched from the melt and DFT then relaxed. One cell's values scatter about the glass's. The melts were cooled under a load, which was chosen to bring six trial glasses near their measured densities. So fast a quench leaves more disorder than a real glass has, and the composition may really crystallise or unmix. VASP then calculated the cells in r²SCAN+rVV10 at one k-point, without spin. A cell counts as relaxed if no force is over 0.15 eV/Å. A learned potential proposes how the ions follow a strain or a field, and directions in which it slides are pinned. That can leave one cell's modulus a fifth too high. The moduli are Voigt's averages, an upper bound. Neighbours are counted within 0.4 Å of the sum of their covalent radii but not across four-membered rings, and their means are over the atoms. The mean bond length averages each kind of bond's median. The formation energy is from the elements' crystals and molecules, whose runs had their own cutoff and k-meshes, with no correction. The electrons' responses are plain r²SCAN's. The spectrum is of independent electrons on a finer mesh, with the empty bands raised by HSE06's shift. Tauc's line is fitted where α is 100,000 to 400,000 per cm. The index is at 1550 nm, from that spectrum alone. The index leaves out the defects' absorption, below the Tauc gap or under 0.25 eV in r²SCAN. A nearly gapless cell's index can be a fifth from the others'.", "check_against_measurements": {"summary": "Against measurements on chalcogenide films and glasses, this method's mean error, and its root-mean-square error in a change, were: density 3% low and 4% (32 cases, and 1 with no value); Young's modulus 14% low and 20% (32 cases); index 7% high and 11% (18 cases); dielectric constant κ 4% high and 24% (8 cases, and 2 with no value); Tauc gap 22% low and 29% (27 cases). Over amorphous materials of all sorts, they were 1% high and 2% for 50 bond lengths, and 1% high and 13% for 53 coordination numbers. Between like materials the Tauc gap did no better than predicting no change. There were too few cases to judge dielectric constant κ. No formation energy or thermal conductivity was compared.", "properties": {"density": {"bar": "met", "least_change_taken_as_resolved": "10%"}, "Young's modulus": {"bar": "missed, with an error in a change of 20%, against a bar of 13% and 44% for predicting no change", "least_change_taken_as_resolved": "22%"}, "refractive index": {"bar": "missed, with an error in a change of 11%, against a bar of 3.5% and 22% for predicting no change", "least_change_taken_as_resolved": "13%"}, "mean bond length": {"bar": "missed, with an error in a change of 2.7% among films, against a bar of 2% and 22% for predicting no change", "least_change_taken_as_resolved": "4%"}, "mean coordination number": {"bar": "missed, with an error in a change of 13% (15% among films), against a bar of 10% and 69% for predicting no change", "least_change_taken_as_resolved": "17%"}}, "failed": {"Tauc gap, between like materials": "an error in a change of 29%, against a bar of 9% and 24% for predicting no change"}}, "atoms_in_the_cell": {"As": 8, "Ge": 20, "Te": 72}, "density_g_per_cm3": 5.462, "youngs_modulus_gpa": 19.419, "mean_coordination": 2.58, "mean_bond_length_angstrom": 2.721, "formation_energy_ev_per_atom": 0.085, "refractive_index": 4.555, "tauc_gap_ev": 0.614, "bulk_modulus_gpa": 15.955, "shear_modulus_gpa": 7.485, "hse06_gap_between_levels_at_gamma_ev": 0.353, "failures": ["It gave no response to a field. Its gap in r²SCAN is under 0.25 eV, which is too narrow for a finite field."], "structure_from_the_learned_potential": {"cubic_cell_side_angstrom": 14.978, "positions_angstrom": {"As": [[3.699, 13.518, 6.56], [4.35, 0.842, 7.052], [13.495, 9.9, 14.929], [2.374, 9.617, 13.803], [5.513, 0.866, 3.161], [12.627, 6.865, 0.117], [0.485, 14.616, 6.173], [5.196, 12.613, 12.403]], "Ge": [[3.5, 4.44, 6.442], [5.952, 11.045, 0.669], [4.947, 9.61, 9.27], [0.164, 2.145, 1.29], [6.254, 0.789, 5.524], [12.85, 9.928, 5.072], [5.253, 6.8, 14.927], [11.27, 6.685, 5.964], [1.351, 2.295, 9.504], [5.909, 12.33, 6.664], [7.596, 7.507, 2.668], [1.208, 7.589, 12.916], [11.837, 2.009, 11.674], [6.48, 3.017, 8.765], [8.208, 14.649, 14.178], [1.356, 14.428, 12.015], [0.472, 13.726, 8.486], [13.519, 5.007, 3.328], [8.216, 8.4, 7.795], [6.479, 4.596, 4.584]], "Te": [[0.079, 4.594, 10.215], [2.094, 1.891, 12.882], [14.75, 3.165, 13.873], [5.326, 6.498, 5.947], [7.682, 2.871, 6.283], [10.41, 3.838, 13.152], [11.251, 13.116, 11.711], [6.441, 7.462, 9.911], [4.638, 3.366, 3.212], [11.222, 2.712, 9.124], [2.428, 0.862, 0.943], [8.635, 5.181, 3.264], [0.656, 2.263, 6.905], [14.431, 0.382, 10.304], [5.506, 10.476, 4.869], [2.919, 10.122, 10.858], [1.839, 7.191, 4.536], [5.717, 0.439, 0.011], [9.202, 5.952, 7.332], [2.889, 5.867, 11.901], [12.021, 6.139, 12.605], [10.304, 8.994, 9.521], [7.223, 2.879, 14.94], [14.455, 11.135, 12.739], [5.013, 7.291, 2.481], [9.034, 14.155, 1.798], [0.351, 6.381, 0.17], [12.737, 8.364, 7.359], [12.296, 14.776, 14.378], [14.202, 7.567, 3.649], [3.906, 12.652, 14.693], [3.597, 9.163, 7.091], [4.21, 4.26, 9.043], [1.368, 8.877, 1.226], [8.247, 3.642, 10.631], [14.127, 8.31, 11.547], [11.658, 12.685, 8.847], [5.997, 0.447, 9.066], [8.699, 8.222, 0.407], [9.732, 0.372, 11.12], [12.964, 0.858, 1.942], [2.92, 13.036, 9.033], [14.118, 11.495, 8.848], [14.886, 13.653, 14.174], [8.569, 1.892, 2.455], [3.031, 14.776, 3.506], [7.927, 13.852, 6.024], [11.06, 10.466, 14.0], [10.922, 11.612, 6.015], [7.519, 12.047, 13.617], [4.875, 8.83, 13.386], [5.958, 3.656, 12.287], [6.796, 12.709, 2.768], [6.689, 11.532, 9.032], [13.116, 11.525, 2.025], [5.368, 0.372, 12.143], [10.884, 8.029, 3.736], [7.576, 6.015, 14.054], [9.957, 10.938, 1.488], [13.015, 0.506, 6.139], [12.492, 5.143, 9.206], [11.716, 13.724, 4.423], [1.207, 5.903, 6.964], [3.491, 4.936, 14.466], [12.082, 4.509, 1.173], [1.807, 7.947, 8.99], [0.84, 11.909, 2.858], [0.797, 3.729, 3.212], [8.307, 9.231, 4.524], [8.198, 9.032, 11.398], [12.297, 4.34, 5.501], [0.294, 11.485, 5.538]]}}, "structure_relaxed_by_dft": {"cubic_cell_side_angstrom": 15.062, "positions_angstrom": {"As": [[3.691, 13.583, 6.873], [4.381, 0.839, 7.21], [13.536, 9.882, 15.016], [2.464, 9.559, 13.765], [5.429, 0.983, 3.238], [12.894, 6.9, 0.163], [0.43, 14.755, 6.216], [5.157, 12.397, 12.097]], "Ge": [[3.509, 4.501, 6.433], [5.598, 11.196, 0.427], [5.329, 9.633, 9.203], [0.08, 2.135, 1.395], [6.198, 0.861, 5.552], [12.879, 10.107, 5.144], [5.153, 6.679, 0.064], [11.464, 6.819, 5.945], [1.224, 2.273, 9.598], [5.939, 12.439, 6.771], [7.576, 7.516, 2.69], [1.299, 7.536, 12.897], [11.877, 2.096, 11.752], [6.7, 3.082, 8.804], [7.99, 14.688, 14.077], [0.994, 14.574, 12.034], [0.317, 13.921, 8.56], [13.764, 5.087, 3.341], [8.704, 8.516, 7.969], [6.585, 4.676, 4.72]], "Te": [[15.053, 4.685, 10.166], [1.867, 1.835, 13.066], [14.671, 3.229, 14.092], [5.411, 6.562, 6.107], [7.788, 2.843, 6.253], [10.46, 3.862, 13.343], [11.144, 13.22, 11.797], [6.781, 7.423, 9.782], [4.763, 3.535, 3.225], [11.223, 2.919, 9.204], [2.339, 0.837, 1.062], [8.696, 5.253, 3.313], [0.645, 2.321, 6.975], [14.203, 0.505, 10.276], [5.456, 10.542, 5.028], [3.409, 10.255, 10.823], [1.846, 7.224, 4.733], [5.525, 0.254, 14.944], [9.471, 6.0, 7.365], [3.043, 5.899, 11.804], [12.137, 6.211, 12.8], [10.72, 8.874, 9.826], [7.401, 2.492, 0.101], [14.427, 11.142, 12.826], [4.979, 7.269, 2.607], [8.852, 13.87, 1.666], [0.531, 6.335, 0.154], [12.981, 8.462, 7.337], [12.141, 14.998, 14.361], [14.431, 7.652, 3.589], [3.698, 12.822, 14.22], [3.758, 9.301, 7.118], [4.276, 4.052, 9.007], [1.454, 8.9, 1.098], [8.488, 3.677, 10.79], [14.179, 8.343, 11.713], [11.672, 12.765, 8.954], [6.263, 0.473, 9.094], [8.61, 8.236, 0.375], [9.752, 0.471, 11.136], [12.845, 0.948, 1.927], [2.791, 13.761, 9.416], [14.159, 11.609, 8.965], [14.638, 13.763, 14.233], [8.624, 1.546, 2.454], [2.977, 15.035, 3.757], [7.874, 13.966, 5.905], [11.115, 10.64, 14.179], [10.982, 11.834, 6.036], [7.361, 11.946, 13.517], [4.967, 8.738, 13.559], [6.08, 3.475, 12.324], [6.403, 12.873, 2.563], [7.06, 11.57, 8.967], [13.277, 11.624, 1.984], [5.465, 0.655, 11.972], [10.95, 8.207, 3.753], [7.445, 5.811, 14.306], [9.802, 10.727, 1.536], [13.049, 0.581, 6.014], [12.508, 5.377, 9.188], [11.87, 13.849, 4.271], [1.248, 5.957, 7.21], [3.436, 4.828, 14.468], [12.294, 4.52, 1.205], [2.218, 7.87, 9.348], [0.823, 11.976, 2.946], [0.916, 3.76, 3.237], [8.362, 9.292, 4.507], [8.587, 8.533, 11.615], [12.582, 4.483, 5.559], [0.205, 11.632, 5.629]]}}, "run_times": ["melt and quench on a learned NEP in LAMMPS, and an anneal on PET-MAD-S 1.6, 6 runs (100 atoms): 1,148 to 1,302 s each on 4 vCPUs (AMD EPYC).", "r²SCAN+rVV10 relaxation in VASP, 6 runs (100 atoms): 1,125 to 2,922 s each on 16 vCPUs (AMD EPYC).", "r²SCAN response to a field in VASP, 2 runs (100 atoms): 3,012 to 3,519 s each on 16 vCPUs (AMD EPYC).", "r²SCAN+rVV10 force constants in VASP, 2 runs (100 atoms): 715 to 961 s each on 16 vCPUs (AMD EPYC, Intel Xeon).", "r²SCAN+rVV10 elastic constants in VASP, 6 runs (100 atoms): 758 to 1,836 s each on 16 vCPUs (AMD EPYC, Intel Xeon).", "HSE06 levels in VASP, 4 runs (100 atoms): 211 to 275 s each on 16 vCPUs (AMD EPYC, Intel Xeon).", "r²SCAN optical spectrum in VASP, 4 runs (100 atoms): 496 to 725 s each on 16 vCPUs (AMD EPYC, Intel Xeon).", "r²SCAN response to a field in VASP, with no result, 2 runs: 91 to 10,050 s each on 16 vCPUs (AMD EPYC, Intel Xeon)."]}